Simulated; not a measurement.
{"formula": "ZrCoAs", "space_group": "F-43m", "property": "refractive index and optical absorption", "method": {"name": "r²SCAN by independent particles, moved to HSE06's gap, without excitons, local fields, phonons or spin–orbit coupling", "program": "dft", "known_error": "In our tests on 54 crystals with direct gaps over 1.2 eV, it missed the refractive index measured below the gap by 3% on average, while Abbe numbers were about a quarter too high, and absorption near the edge was often only half the measured."}, "notes": ["The onsets share the error of HSE06's gap. In our tests on eight compounds of Cr, Fe, Co or Ni without moments, HSE06's gap was always wider than the measured one, by 0.5 to 2.3 eV, about as much as it lay above plain r²SCAN's.", "Coordinates of k are in the reciprocal axes of the conventional cell.", "The remaining notes are on the crystal's structure and ground state.", "The gap in r²SCAN is typically 20 to 30% too narrow, by our tests."], "caution": "Some of these results are doubtful; see the notes after them.", "values": {"refractive_index_at_long_wavelengths": 3.9, "electronic_permittivity": 15.2, "refractive_index_at_589_nm": 4.65, "abbe_number": null, "onset_of_direct_absorption_at_1_per_μm_eV": 2.64, "onset_above_band_gap_eV": 0.79, "onset_of_direct_absorption_at_10_per_μm_eV": 2.66, "direct_absorption_at_589_nm_per_μm": 0, "efficiency_of_an_ideal_solar_cell_0.5_μm_thick_by_direct_absorption_percent": 6.4}, "structure": {"cell": {"a": 5.804}, "sites": [["Zr", "4a", 0, 0, 0], ["Co", "4c", 0.25, 0.25, 0.25], ["As", "4b", 0.5, 0.5, 0.5]], "relaxed_in": "r²SCAN", "starting_structure": "a calculated one from the Alexandria database"}, "ground_state": {"method": "r²SCAN", "program": "dft", "energy_above_hull_meV_per_atom": 0, "magnetic_order": "none"}, "notes_on_the_results": {"notes": ["Every transition is moved up by 0.47 eV, which makes the least direct gap 2.64 eV, as in HSE06. The band gap in HSE06 is 1.85 eV, and without phonons nothing is absorbed between the two.", "The transition across r²SCAN's least direct gap, at a point near k = (0.99, 0.12, 0), is weak: its Kane energy 2|p|²/m is 0.05 eV, as a mean over polarisations. The first transition at that point whose mean Kane energy is 1 eV or more lies 2.43 eV higher. But absorption is strong just above that gap, so the transition across the least direct gap doesn't describe the edge.", "Up to 10 eV, the mean ε₂, smoothed, has peaks of 29 at 3.1 eV, 33 at 3.9 eV and 19 at 5.1 eV.", "The index rises by 1.1873 from 656 to 486 nm, for an Abbe number of 3.1, which doesn't count, since the crystal absorbs at or near those wavelengths.", "Sunlight (AM1.5G) offers 18.4 mA/cm² above the band gap of 1.85 eV, of which a film 500 nm thick on a mirror, with no reflection at its front, absorbs 4.6 by direct transitions. With only the radiative loss of a perfect absorber with that gap, a film's efficiency would be 6.4%. With so indirect a gap a real film also absorbs with a phonon's help, as silicon does, and could be far more efficient."]}, "run_times": {"this_property": ["HSE06 single point with band energies (3 atoms, 7×7×7 k-mesh, bands at 5 k-points): 18 s on 16 vCPUs (AMD EPYC).", "r²SCAN single point with independent-particle optics, 2 runs (3 atoms, 7×7×7 k-mesh): 5 s (1 k-point for the optics, 16 empty bands) and 13 s (21 empty bands) on 4 vCPUs (AMD EPYC).", "Together these used 6.0 vCPU-minutes."]}}